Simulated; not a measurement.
{"formula": "K2S5", "space_group": "P2_12_12_1", "property": "electric field gradients and quadrupole couplings", "method": {"name": "r²SCAN+rVV10", "program": "dft", "known_error": "In our tests on 74 crystals, 83 quadrupole couplings of various elements lay typically 10% from the measured ones, and within 25% four times in five, though small ones can be far off."}, "notes": ["The gradients are for atoms at rest. Vzz is the tensor's principal value of largest size. A coupling is the size of eQVzz/h, for the isotope's tabulated quadrupole moment Q (Stone, IAEA, INDC(NDS)-0833, 2021). A site's number counts its element's sites in the structure's order.", "The remaining notes are on the crystal's structure and ground state.", "The gap in r²SCAN+rVV10 is typically 20 to 30% too narrow, by our tests."], "caution": "The crystal's structure or ground state is in some doubt; see the notes after the results.", "values": {"sites": {"K1": {"Vzz_1e21_V_per_m2": 1.16, "asymmetry": 0.68, "Vzz_axis": "at 86° to its shortest bond (to S)", "isotope": "39K", "quadrupole_coupling_size_MHz": 1.69, "highest_NQR_line_MHz": 0.906}, "K2": {"Vzz_1e21_V_per_m2": 1.13, "asymmetry": 0.55, "Vzz_axis": "at 66° to its shortest bond (to S)", "isotope": "39K", "quadrupole_coupling_size_MHz": 1.65, "highest_NQR_line_MHz": 0.864}, "S1": {"Vzz_1e21_V_per_m2": 28.7, "asymmetry": 0.19, "isotope": "33S", "quadrupole_coupling_size_MHz": 48.2, "highest_NQR_line_MHz": 24.3}, "S2": {"Vzz_1e21_V_per_m2": -25.9, "asymmetry": 0.55, "isotope": "33S", "quadrupole_coupling_size_MHz": 43.5, "highest_NQR_line_MHz": 22.8}, "S3": {"Vzz_1e21_V_per_m2": -24.4, "asymmetry": 0.66, "isotope": "33S", "quadrupole_coupling_size_MHz": 40.9, "highest_NQR_line_MHz": 21.9}, "S4": {"Vzz_1e21_V_per_m2": 28.0, "asymmetry": 0.19, "isotope": "33S", "quadrupole_coupling_size_MHz": 46.9, "highest_NQR_line_MHz": 23.6}, "S5": {"Vzz_1e21_V_per_m2": -24.0, "asymmetry": 0.67, "isotope": "33S", "quadrupole_coupling_size_MHz": 40.3, "highest_NQR_line_MHz": 21.6}}}, "structure": {"cell": {"a": 6.388, "b": 6.597, "c": 16.879}, "sites": [["K", "4a", 0.0832, 0.2466, 0.1611], ["K", "4a", 0.1148, 0.4155, 0.512], ["S", "4a", 0.0548, 0.7497, 0.159], ["S", "4a", 0.055, 0.6137, 0.801], ["S", "4a", 0.0744, 0.363, 0.8754], ["S", "4a", 0.087, 0.9175, 0.5216], ["S", "4a", 0.2462, 0.838, 0.8488]], "relaxed_in": "r²SCAN+rVV10", "starting_structure": "a calculated one from the Materials Project"}, "ground_state": {"method": "r²SCAN+rVV10", "program": "dft", "energy_above_hull_meV_per_atom": 0, "magnetic_order": "none"}, "notes_on_the_results": {"notes": ["The remaining notes are on the crystal's structure and ground state.", "Only estimates put some other structures of this formula higher, so one may still be lower. They rest partly on a stored DFT result in the DFT code's r²SCAN, shifted by a fit to the scale of the DFT code's r²SCAN+rVV10, and partly on a structure that a learned potential relaxed, and DFT didn't."]}, "run_times": {"this_property": ["r²SCAN+rVV10 single point with electric field gradients (28 atoms, 60 k-points): 19 s on 16 vCPUs (AMD EPYC)."]}}